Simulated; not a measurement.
{"material": "amorphous SrTiO₃ on monolayer WS₂", "family": "amorphous insulators on monolayer channels", "design": {"channel": "WS2", "host": "Ti", "guest": "Sr", "share": 0.5, "nitrogen": 0}, "what": "one cell of amorphous SrTiO₃", "formula": "Sr21Ti21O63", "method": "Quenched from the melt with the learned potential PET-MAD, which also gave the vibrations, and relaxed with its cell in r²SCAN (our DFT code). The gap with vibrations is from one snapshot, so its difference from the gap at rest is noisy. A gap is at Γ. It passes over one filled level for every 20 anions, and up to as many empty ones that are spread over fewer than ten atoms. The optical permittivity is from r²SCAN in VASP.", "check_against_measurements": {"summary": "This method failed its check, against 20 barriers for holes by photoemission on MoS₂ and WS₂ of one or more layers. A change of insulator was 1.31 eV off (root mean square), where 0.5 was allowed and predicting no change gives 1.28. The values were 1.0 eV off, and the worst, one each of TiO₂ and ZnO, 2.5 eV. Three changes of channel on silica were 0.95 eV off, against 0.57. Six conduction edges by internal photoemission were from 0.4 eV too low to 1.4 eV too high. These figures are from before hydrogen was tethered to the anions in the melt. The channel's gap, which the barrier for electrons subtracts, is unchecked, as are the density, the permittivity and the bonds.", "properties": {}}, "caveats": ["By our own rule, a cell is partly crystallised if its cations' strongest Bragg peak is over half a perfect crystal's. Glassy ones have 0.15 to 0.4 of it, and some lie between.", "The hybrid's gaps of these glasses can miss those of real films by about 2 eV either way. Silica's is 9.9 eV against a measured 8.9 (Afanas'ev and Stesmans, 2000)."], "quench_ps": 13.8, "partly_crystallised": false, "density_g_cm3": 4.022, "optical_permittivity_zz": 3.637, "gap_ev": {"r2scan": 3.985, "hse06": 5.167, "dielectric_dependent_pbe0": 6.186, "dielectric_dependent_pbe0_with_vibrations": 5.863}, "cations": {"Sr": {"anions_around": 6.571, "median_bond_angstrom": 2.559}, "Ti": {"anions_around": 5.095, "median_bond_angstrom": 1.911}}, "largest_force_left_ev_angstrom": 0.061, "structure_from_learned_potential": {"lattice_angstrom": [[11.715, 0.0, 0.0], [0.0, 11.715, 0.0], [0.0, 0.0, 11.715]], "sites_fractional": [["O", 0.791, 0.731, 0.8455], ["Ti", 0.6283, 0.3034, 0.7076], ["O", 0.5273, 0.3544, 0.604], ["O", 0.9811, 0.3334, 0.0828], ["O", 0.3766, 0.0618, 0.5465], ["O", 0.8895, 0.9744, 0.8708], ["Sr", 0.6874, 0.5648, 0.2428], ["Sr", 0.2026, 0.5673, 0.176], ["Ti", 0.6053, 0.8156, 0.0616], ["Sr", 0.1405, 0.9463, 0.8505], ["Sr", 0.4376, 0.459, 0.9228], ["Sr", 0.7239, 0.5221, 0.9154], ["Sr", 0.4163, 0.6884, 0.638], ["O", 0.0093, 0.8069, 0.7634], ["O", 0.2409, 0.9642, 0.0409], ["O", 0.1459, 0.1189, 0.4465], ["Sr", 0.7845, 0.2339, 0.4022], ["O", 0.4139, 0.2422, 0.9869], ["O", 0.2039, 0.1659, 0.8966], ["Ti", 0.3069, 0.1302, 0.0], ["O", 0.6192, 0.3724, 0.3469], ["O", 0.4889, 0.4246, 0.1365], ["Ti", 0.3333, 0.3341, 0.1456], ["Sr", 0.0885, 0.2465, 0.2618], ["O", 0.2671, 0.3949, 0.2682], ["O", 0.4378, 0.8043, 0.0206], ["O", 0.1587, 0.8881, 0.5321], ["O", 0.6104, 0.8651, 0.9094], ["O", 0.8318, 0.882, 0.2939], ["Ti", 0.5638, 0.3146, 0.2169], ["Ti", 0.0609, 0.2104, 0.5683], ["Sr", 0.4047, 0.4154, 0.427], ["O", 0.6416, 0.057, 0.3474], ["Ti", 0.6802, 0.9202, 0.2919], ["O", 0.2216, 0.3154, 0.5772], ["O", 0.8887, 0.6357, 0.2107], ["O", 0.0535, 0.0389, 0.2178], ["O", 0.4363, 0.2456, 0.2658], ["Sr", 0.9097, 0.7251, 0.0244], ["O", 0.6488, 0.8574, 0.4471], ["Ti", 0.3633, 0.907, 0.1177], ["O", 0.445, 0.0306, 0.1214], ["Ti", 0.9276, 0.4153, 0.6924], ["Ti", 0.4729, 0.7235, 0.3548], ["O", 0.0239, 0.628, 0.4076], ["Ti", 0.7547, 0.7767, 0.5251], ["O", 0.3025, 0.4173, 0.7756], ["Sr", 0.2125, 0.7466, 0.3996], ["O", 0.8688, 0.1918, 0.2197], ["O", 0.4047, 0.8041, 0.4636], ["Sr", 0.5735, 0.9944, 0.5917], ["O", 0.158, 0.0944, 0.6686], ["O", 0.5184, 0.8478, 0.7201], ["Ti", 0.9169, 0.7245, 0.3365], ["O", 0.0539, 0.8101, 0.2758], ["O", 0.7746, 0.6698, 0.4047], ["O", 0.3555, 0.6621, 0.2789], ["O", 0.0305, 0.5585, 0.0412], ["O", 0.2597, 0.5726, 0.5635], ["O", 0.5304, 0.5978, 0.4244], ["Sr", 0.8809, 0.0172, 0.0878], ["O", 0.7752, 0.3362, 0.6501], ["O", 0.0797, 0.491, 0.7129], ["O", 0.7916, 0.4401, 0.103], ["O", 0.6284, 0.1489, 0.7298], ["O", 0.7599, 0.8879, 0.667], ["Sr", 0.1047, 0.3747, 0.9129], ["Ti", 0.4339, 0.8756, 0.8594], ["Sr", 0.0476, 0.6795, 0.6147], ["Ti", 0.6415, 0.7537, 0.7764], ["O", 0.2757, 0.8975, 0.2486], ["O", 0.3099, 0.8105, 0.8063], ["Sr", 0.8489, 0.1457, 0.7586], ["Ti", 0.9487, 0.4783, 0.1414], ["O", 0.2688, 0.4326, 0.0408], ["Sr", 0.6922, 0.4997, 0.5212], ["O", 0.5587, 0.6373, 0.8241], ["Sr", 0.3378, 0.2077, 0.7261], ["O", 0.6906, 0.9355, 0.12], ["O", 0.6832, 0.6875, 0.065], ["O", 0.9089, 0.8038, 0.5036], ["Sr", 0.9852, 0.9757, 0.4165], ["Ti", 0.8216, 0.2732, 0.0957], ["O", 0.9305, 0.1289, 0.5487], ["Sr", 0.4186, 0.058, 0.3326], ["O", 0.6776, 0.6825, 0.6302], ["O", 0.0079, 0.2755, 0.7089], ["O", 0.6066, 0.3656, 0.846], ["O", 0.0368, 0.8766, 0.0466], ["O", 0.8902, 0.45, 0.8307], ["O", 0.8299, 0.4382, 0.3622], ["Ti", 0.9635, 0.4712, 0.417], ["O", 0.5525, 0.8162, 0.2381], ["O", 0.0399, 0.4575, 0.2677], ["O", 0.6621, 0.2373, 0.1264], ["Ti", 0.8678, 0.8557, 0.7803], ["Ti", 0.2236, 0.026, 0.5473], ["Sr", 0.5924, 0.1251, 0.963], ["O", 0.4034, 0.0264, 0.8762], ["O", 0.0116, 0.3273, 0.4658], ["O", 0.9059, 0.5179, 0.5701], ["Ti", 0.217, 0.4497, 0.6523], ["O", 0.2457, 0.1994, 0.131], ["O", 0.8173, 0.1856, 0.9707], ["Ti", 0.1202, 0.9157, 0.1707]]}, "structure_after_r2scan": {"lattice_angstrom": [[11.913, -0.136, -0.011], [-0.136, 11.723, 0.253], [-0.011, 0.253, 11.398]], "sites_fractional": [["O", 0.7745, 0.7249, 0.8337], ["Ti", 0.6321, 0.2954, 0.7029], ["O", 0.5369, 0.359, 0.5997], ["O", 0.9904, 0.3412, 0.0877], ["O", 0.3589, 0.0453, 0.5627], ["O", 0.8594, 0.963, 0.8754], ["Sr", 0.6991, 0.5712, 0.2319], ["Sr", 0.2235, 0.571, 0.1558], ["Ti", 0.6069, 0.8313, 0.0567], ["Sr", 0.1366, 0.9384, 0.8667], ["Sr", 0.4424, 0.4435, 0.9082], ["Sr", 0.726, 0.5148, 0.9058], ["Sr", 0.354, 0.7188, 0.6547], ["O", 0.9901, 0.805, 0.7777], ["O", 0.2486, 0.9398, 0.0547], ["O", 0.1444, 0.093, 0.4539], ["Sr", 0.7845, 0.2363, 0.4094], ["O", 0.4176, 0.2358, 0.0031], ["O", 0.2109, 0.1478, 0.9187], ["Ti", 0.3177, 0.116, 0.0244], ["O", 0.6313, 0.381, 0.3442], ["O", 0.4969, 0.428, 0.1279], ["Ti", 0.3435, 0.3333, 0.1489], ["Sr", 0.0865, 0.2533, 0.2602], ["O", 0.2814, 0.4038, 0.2677], ["O", 0.4429, 0.8162, 0.0227], ["O", 0.1802, 0.8452, 0.5709], ["O", 0.6082, 0.8642, 0.8947], ["O", 0.8142, 0.9031, 0.2867], ["Ti", 0.5726, 0.3208, 0.2163], ["Ti", 0.064, 0.1979, 0.5778], ["Sr", 0.4199, 0.4245, 0.4273], ["O", 0.651, 0.0685, 0.3665], ["Ti", 0.6698, 0.9437, 0.2847], ["O", 0.2172, 0.2932, 0.5756], ["O", 0.9031, 0.6411, 0.2056], ["O", 0.0567, 0.0499, 0.2085], ["O", 0.4466, 0.2541, 0.2755], ["Sr", 0.9146, 0.7277, 0.0052], ["O", 0.6298, 0.8453, 0.4285], ["Ti", 0.3669, 0.8851, 0.1536], ["O", 0.4275, 0.0257, 0.1481], ["Ti", 0.9316, 0.4063, 0.6881], ["Ti", 0.4833, 0.7387, 0.3504], ["O", 0.0285, 0.6285, 0.4148], ["Ti", 0.7478, 0.7812, 0.5109], ["O", 0.296, 0.395, 0.7737], ["Sr", 0.2138, 0.7425, 0.3946], ["O", 0.8745, 0.1931, 0.2265], ["O", 0.4044, 0.7931, 0.4654], ["Sr", 0.5661, 0.9912, 0.5731], ["O", 0.1481, 0.0746, 0.6837], ["O", 0.5048, 0.8396, 0.714], ["Ti", 0.927, 0.7221, 0.3409], ["O", 0.0459, 0.8247, 0.2892], ["O", 0.7776, 0.6714, 0.3985], ["O", 0.3595, 0.718, 0.2434], ["O", 0.0445, 0.5668, 0.0345], ["O", 0.2826, 0.5482, 0.5503], ["O", 0.5365, 0.5999, 0.3836], ["Sr", 0.8781, 0.0168, 0.0891], ["O", 0.7792, 0.3283, 0.6473], ["O", 0.0866, 0.4817, 0.6975], ["O", 0.807, 0.4496, 0.0936], ["O", 0.6263, 0.1412, 0.7203], ["O", 0.7561, 0.8958, 0.6443], ["Sr", 0.1114, 0.3656, 0.911], ["Ti", 0.4357, 0.8845, 0.8658], ["Sr", 0.0283, 0.6797, 0.6262], ["Ti", 0.6237, 0.7447, 0.7676], ["O", 0.2577, 0.913, 0.2731], ["O", 0.3033, 0.8266, 0.8218], ["Sr", 0.8425, 0.1373, 0.7565], ["Ti", 0.9609, 0.4898, 0.1409], ["O", 0.2761, 0.4256, 0.0339], ["Sr", 0.6972, 0.5037, 0.5153], ["O", 0.5515, 0.6231, 0.8247], ["Sr", 0.3303, 0.1864, 0.7377], ["O", 0.6759, 0.9671, 0.1067], ["O", 0.6933, 0.7114, 0.0688], ["O", 0.9069, 0.8047, 0.497], ["Sr", 0.9645, 0.9867, 0.4032], ["Ti", 0.8328, 0.2797, 0.0974], ["O", 0.9319, 0.1226, 0.554], ["Sr", 0.3457, 0.0899, 0.3362], ["O", 0.6776, 0.6832, 0.6202], ["O", 0.0096, 0.2643, 0.7167], ["O", 0.6133, 0.3478, 0.8481], ["O", 0.032, 0.8814, 0.0496], ["O", 0.8958, 0.4557, 0.8226], ["O", 0.8451, 0.4379, 0.3498], ["Ti", 0.9731, 0.4664, 0.4154], ["O", 0.5442, 0.8399, 0.2257], ["O", 0.0573, 0.4687, 0.2683], ["O", 0.6732, 0.2495, 0.1273], ["Ti", 0.8492, 0.8552, 0.7722], ["Ti", 0.2131, 0.9989, 0.5669], ["Sr", 0.5996, 0.135, 0.9669], ["O", 0.4163, 0.035, 0.8853], ["O", 0.0148, 0.3207, 0.4685], ["O", 0.9049, 0.5115, 0.5656], ["Ti", 0.2201, 0.4322, 0.6414], ["O", 0.2574, 0.1927, 0.1564], ["O", 0.8286, 0.1934, 0.9713], ["Ti", 0.1204, 0.9244, 0.1728]]}, "run_times": ["r²SCAN and HSE06 on the channel in our DFT code, 2 runs (3 to 12 atoms): 22 to 28 s each on 16 vCPUs (AMD EPYC, Intel Xeon).", "melt, quench and vibrations of the glass with PET-MAD, 6 runs (105 atoms): 3,037 to 3,179 s each on 4 vCPUs (AMD EPYC).", "r²SCAN relaxation of the glass in our DFT code, 6 runs (105 atoms): 158 to 1,038 s each on 16 vCPUs (AMD EPYC, Intel Xeon).", "levels of the glass in our DFT code, once with HSE06 and twice with dielectric-dependent PBE0, 6 runs (105 atoms): 430 to 1,844 s each on 16 vCPUs (AMD EPYC, Intel Xeon).", "melt and quench of the film with PET-MAD, 16 runs (127 atoms): 1,414 to 2,764 s each on 4 vCPUs (AMD EPYC, Intel Xeon).", "relaxation of the sheet on the film with PET-MAD and D3, 16 runs (163 atoms): 468 to 763 s each on 4 vCPUs (AMD EPYC).", "r²SCAN+rVV10 relaxation of the stack in our DFT code, 16 runs (163 atoms): 71 to 188 s each on 16 vCPUs (AMD EPYC, Intel Xeon)."]}